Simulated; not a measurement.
{"formula": "LaRuSn2", "space_group": "Cmcm", "property": "electric field gradients and quadrupole couplings", "method": {"name": "r²SCAN", "program": "dft", "known_error": "In our tests on 74 crystals, 83 quadrupole couplings of various elements lay typically 10% from the measured ones, and within 25% four times in five, though small ones can be far off."}, "notes": ["The gradients are for atoms at rest. Vzz is the tensor's principal value of largest size. A coupling is the size of eQVzz/h, for the isotope's tabulated quadrupole moment Q (Stone, IAEA, INDC(NDS)-0833, 2021).", "Spin–orbit coupling is left out, which can move the gradients at and beside Sn. In our tests it moved some heavy elements' by next to nothing, and Bi's in Bi₂Se₃ by over half."], "caution": "Some of these results are doubtful; see the notes after them.", "structure": {"cell": {"a": 4.397, "b": 11.239, "c": 7.636}, "sites": [["La", "4c", 0, 0.0673, 0.25], ["Ru", "4c", 0, 0.7868, 0.25], ["Sn", "8f", 0, 0.3499, 0.0505]], "relaxed_in": "r²SCAN", "starting_structure": "a calculated one from the Alexandria database"}, "values": {"sites": {"La": {"Vzz_1e21_V_per_m2": -11.3, "asymmetry": 0.82, "Vzz_axis": "along b (towards a neighbouring Ru)", "isotope": "139La", "quadrupole_coupling_size_MHz": 56.2, "highest_NQR_line_MHz": 11.2}, "Ru": {"Vzz_1e21_V_per_m2": -4.76, "asymmetry": 0.86, "isotope": "101Ru", "quadrupole_coupling_size_MHz": 53.0, "highest_NQR_line_MHz": 14.3}, "Sn": {"Vzz_1e21_V_per_m2": 15.9, "asymmetry": 0.25}}}, "ground_state": {"method": "r²SCAN", "program": "dft", "energy_above_hull_meV_per_atom": 18, "magnetic_order": "none"}, "notes_on_the_results": {"notes": ["At Ru and Sn, a coarser mesh of k-points may change the gradient by up to a quarter, or by 0.04 × 10²¹ V/m² where it is small.", "Where the asymmetry is near 1, Vzz's sign and axis say little.", "The remaining notes are on the crystal's structure and ground state.", "Learned potentials relaxed some other structures of this formula and put them higher, and DFT didn't calculate them, so one may still be lower."]}, "run_times": {"this_property": ["r²SCAN single point with electric field gradients, 2 runs (8 atoms): 12 s (960 k-points) and 23 s (2,160 k-points) on 16 vCPUs (AMD EPYC)."]}}